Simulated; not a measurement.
{"formula": "EuCo2Si2", "space_group": "I4/mmm", "property": "orbital make-up of the electronic states", "method": {"name": "r²SCAN, with Löwdin's projections of the states", "program": "our DFT code", "known_error": "In our tests on 61 crystals, our DFT code and VASP agreed within 0.05 eV on a centre and 1 point on a share nine times in ten, but another choice of orbitals often changes a share by 10 to 60% of itself, and typically moves a centre by 0.1 eV, or by 0.3 for an early metal's d and 0.7 for a metal's p."}, "notes": ["Our DFT code projects the states on free atoms' orbitals, made orthogonal by Löwdin's method, and our own script averages over energy, so counts and shares are approximate.", "A shell's centre is the mean energy of the middle 80% of its filled states, over all its element's atoms, and its marks are the means around their 10% and 90% points. Its count includes its share of the bonds, so a formally empty shell has one too.", "Energies are from the Fermi level, and states are counted down to −12 eV, or −17 for Eu 5d and Si 3p. A shell may have gaps between its marks, so its centre is a mean and needn't be a level. Weight in a distant band can pull a mark far out, and the centre too.", "Densities of states are of both spins, and are converged to about 5%, except beside narrow peaks and in dips. Those at the Fermi level are averaged over about 0.1 eV, so beside a steep edge they take in its tail.", "The rest of the states lies in shells that aren't named, such as most elements' outer s, or in no orbital, as between the atoms. Most metals' empty p shells aren't projected on, so their neighbours' counts and shares take in part of that weight.", "The d shell of Eu is wide enough to take in part of the neighbours' states, so its weight in the filled states and at the Fermi level can be too high.", "These states are calculated without spin–orbit coupling, which would split Eu 4f.", "The remaining notes are on the crystal's structure and ground state.", "r²SCAN puts Eu's filled 4f levels too high, which narrows the gap of a compound of divalent Eu or closes it, and its volume can be 5% too small. It also binds trivalent Eu too weakly, by about 0.6 eV for each Eu atom beyond its usual error, in our test against measurement.", "r²SCAN can choose the wrong magnetic order in a metal."], "caution": "The crystal's structure or ground state is in some doubt; see the notes after the results.", "structure": {"cell": {"a": 3.89, "c": 10.087}, "sites": [["Eu", "2a", 0, 0, 0], ["Co", "4d", 0, 0.5, 0.25], ["Si", "4e", 0, 0, 0.3636]], "relaxed_in": "r²SCAN", "starting_structure": "a calculated one from the Materials Project"}, "values": {"filled_shells": {"Eu 5d": {"electrons_per_atom": 2.1, "centre_eV": -3.6, "lower_mark_eV": -8.8, "upper_mark_eV": -0.6}, "Eu 4f": {"electrons_per_atom": 6.7, "centre_eV": -0.45, "lower_mark_eV": -0.7, "upper_mark_eV": -0.2}, "Co 3d": {"electrons_per_atom": 8.0, "centre_eV": -2.09, "lower_mark_eV": -3.8, "upper_mark_eV": -0.9}, "Si 3p": {"electrons_per_atom": 2.8, "centre_eV": -3.43, "lower_mark_eV": -5.7, "upper_mark_eV": -1.4}}, "states_at_the_fermi_level_per_eV_per_atom": 0.68, "mean_states_per_eV_per_atom_in_ranges_from_the_fermi_level": {"−1.5 to 0 eV": 1.69, "−0.3 to 0 eV": 1.12, "0 to 0.3 eV": 0.59, "0 to 1.5 eV": 0.63}, "shares_at_the_fermi_level_percent": {"Eu 4f": 45, "Co 3d": 28, "Si 3p": 11, "Eu 5d": 10, "the rest": 6}, "states_at_the_fermi_level_per_eV_per_atom_of_its_element": {"Eu 5d": 0.35, "Eu 4f": 1.53, "Co 3d": 0.47, "Si 3p": 0.19}}, "ground_state": {"method": "r²SCAN", "program": "our DFT code", "energy_above_hull_meV_per_atom": 0, "magnetic_order": "ferromagnetic", "kind_of_order_is_decided_in_this_method": false}, "notes_on_the_results": {"notes": ["Within 1.5 eV of the Fermi level the density of states, per eV and atom and averaged over about 0.1 eV, is highest (3.67) at −0.50 eV. It stays above half of that from −0.68 to −0.23 eV. Within 1.5 eV of the Fermi level it is lowest (0.32) at the upper end of that range.", "The remaining notes are on the crystal's structure and ground state.", "The magnetic order is undecided, since the lowest states are too close to rank with confidence."]}, "run_times": {"this_property": ["Our DFT code, r²SCAN single point with density of states (5 atoms, 10×10×10 k-mesh, 18×18×18 k-mesh for the density of states, spin-polarised): 22 s on 16 vCPUs (AMD EPYC)."]}}